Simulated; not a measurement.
{"formula": "CaMg(HAsO4)2·2H2O", "space_group": "P-1", "property": "effective masses", "method": {"name": "r²SCAN+rVV10 without spin–orbit coupling or phonons, as the bare bands' conductivity masses, averaged over each edge's carriers at 300 K", "program": "The DFT code and BoltzTraP2 26.3.1", "known_error": "We have no test on bands as narrow as its holes', whose masses depend strongly on the functional, and whose real carriers often hop as small polarons, while in our tests the electrons' masses of 12 semiconductors were 8% off HSE06's."}, "notes": ["A carrier's mass is the harmonic mean over directions.", "The distance to the next band is the least at one k-point, among the states within 0.1 eV of the edge.", "A density-of-states mass gives the effective density of states at 300 K, and can lie under the conductivity mass where a band isn't parabolic.", "Values are capped at 50 mₑ. A heavier mass is only rough, and the interpolation's noise can make it far too light.", "Coordinates of k are in the reciprocal axes of the conventional cell.", "The remaining notes are on the crystal's structure and ground state.", "The gap in r²SCAN+rVV10 is typically 20 to 30% too narrow, by our tests."], "values": {"electron_mass_mₑ": 0.5, "electron_masses_by_direction_mₑ": {"at 9° from [1−10]": 0.48, "at 4° from [11−1]": 0.5, "at 15° from [101]": 0.53}, "electron_mass_within_layers_mₑ": 0.51, "electron_density_of_states_mass_mₑ": 0.5, "effective_density_of_conduction_states_at_300_K_per_cm3": 8.8e+18, "conduction_bottom_at": "Γ", "distance_to_the_next_conduction_band_eV": 1.62, "hole_mass_mₑ": 14, "hole_masses_by_direction_mₑ": {"at 6° from [110]": 8.3, "at 4° from [1−10]": 13, "at 5° from the normal to the ab plane": "over 50"}, "hole_mass_within_layers_mₑ": 17, "hole_density_of_states_mass_mₑ": 13, "effective_density_of_valence_states_at_300_K_per_cm3": 1.1e+21, "valence_top_at": "near k = (−0.36, 0.38, 0.24)", "distance_to_the_next_valence_band_eV": 0.01}, "structure": {"cell": {"a": 6.837, "b": 7.458, "c": 8.326, "alpha": 83.91, "beta": 82.8, "gamma": 82.06}, "sites": [["Ca", "2i", 0.133, 0.3924, 0.1701], ["Mg", "2i", 0.341, 0.6487, 0.4218], ["H", "2i", 0.149, 0.0995, 0.9435], ["H", "2i", 0.2166, 0.0117, 0.107], ["H", "2i", 0.2419, 0.9661, 0.6815], ["H", "2i", 0.2908, 0.0059, 0.3432], ["H", "2i", 0.4276, 0.718, 0.046], ["H", "2i", 0.499, 0.0828, 0.7333], ["As", "2i", 0.1642, 0.2701, 0.575], ["As", "2i", 0.3672, 0.6291, 0.8099], ["O", "2i", 0.0597, 0.6287, 0.3546], ["O", "2i", 0.135, 0.1157, 0.059], ["O", "2i", 0.162, 0.1864, 0.3975], ["O", "2i", 0.1805, 0.524, 0.9065], ["O", "2i", 0.2307, 0.0923, 0.7199], ["O", "2i", 0.3064, 0.7618, 0.6436], ["O", "2i", 0.3438, 0.405, 0.5663], ["O", "2i", 0.3622, 0.8955, 0.2921], ["O", "2i", 0.421, 0.516, 0.2112], ["O", "2i", 0.4258, 0.7825, 0.9368]], "relaxed_in": "r²SCAN+rVV10", "starting_structure": "a calculated one from the Open Quantum Materials Database"}, "ground_state": {"method": "r²SCAN+rVV10", "program": "dft", "energy_above_hull_meV_per_atom": 14, "magnetic_order": "none"}, "notes_on_the_results": {"notes": ["Holes, whose edge lies at a point near k = (−0.36, 0.38, 0.24): 8.31 mₑ at 6° from [110], 12.6 at 4° from [1−10] and 86 at 5° from the normal to the ab plane, with a harmonic mean of 14.2. Within the layers the mass runs from 9.49 mₑ at 2° from a to 71 at 5° from the normal to the ab plane, with a harmonic mean of 16.8, or 16.0 with the heavier counted as 50. Their density-of-states mass, with all bands and valleys, is 12.7 mₑ. At the edge's own wavevector, the next band lies 0.10 eV lower. Among the states within 0.1 eV of the edge, that vertical distance falls to about 0.01 eV."]}, "run_times": {"this_property": ["r²SCAN+rVV10 single point with band energies, 6 runs (40 atoms, 24 k-points): from 10 s (bands at 1 k-point) to 59 s (bands at 320 k-points) on 16 vCPUs (Intel Xeon), summing to 4.4 min.", "BoltzTraP2, band interpolation and Boltzmann transport (40 atoms, 10 bands, 534 irreducible k-points): 7 s on 4 vCPUs (Intel Xeon).", "Together these used 71 vCPU-minutes."]}}